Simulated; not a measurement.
{"formula": "CoHfF6", "space_group": "R-3", "property": "refractive index and optical absorption", "method": {"name": "r²SCAN+U by independent particles, moved to HSE06's gap, without excitons, local fields, phonons or spin–orbit coupling", "program": "dft", "known_error": "We have no test on magnets, and in our tests on 54 other crystals with direct gaps over 1.2 eV, it missed the refractive index measured below the gap by 3% on average."}, "notes": ["In a magnet one shift for all transitions is crude, and those within an ion's own shell, which colour many such crystals, are missing.", "The onsets share the error of HSE06's gap. In our tests on 44 magnetic insulators of 3d metals, HSE06 missed the measured gap, mostly an edge of absorption, by 0.7 eV on average, and was usually too wide.", "The remaining notes are on the crystal's structure and ground state.", "In our tests on five chlorides and bromides, the gap in r²SCAN with a U was up to 1.5 eV too narrow. We have tested no fluoride, whose gap may be several eV too narrow.", "r²SCAN+U can choose the wrong magnetic order, or give one to a crystal that really has none."], "structure": {"cell": {"a": 5.443, "c": 13.874}, "sites": [["Co", "3a", 0, 0, 0], ["Hf", "3b", 0, 0, 0.5], ["F", "18f", 0.004, 0.4071, 0.2499]], "relaxed_in": "r²SCAN+U (U = 2.3 eV on Co)", "starting_structure": "a calculated one from the Alexandria database"}, "values": {"refractive_index_at_long_wavelengths": 1.48, "electronic_permittivity": 2.19, "refractive_index_at_589_nm": 1.49, "birefringence_at_long_wavelengths": 0.002, "birefringence_at_589_nm": 0.002, "abbe_number": 75, "onset_of_direct_absorption_at_1_per_μm_eV": 6.4, "onset_above_band_gap_eV": 1.19, "onset_of_direct_absorption_at_10_per_μm_eV": 7.16, "direct_absorption_at_589_nm_per_μm": 0, "efficiency_of_an_ideal_solar_cell_0.5_μm_thick_by_direct_absorption_percent": 0.0}, "ground_state": {"method": "r²SCAN+U", "program": "dft", "energy_above_hull_meV_per_atom": 15, "magnetic_order": "antiferromagnetic"}, "notes_on_the_results": {"notes": ["Every transition is moved up by 1.16 eV, which makes the least direct gap 5.26 eV, as in HSE06. The band gap in HSE06 is 5.21 eV, and without phonons nothing is absorbed between the two.", "The transition across r²SCAN+U's least direct gap is forbidden or nearly so: its Kane energy 2|p|²/m is under 0.01 eV. No transition at that point up to 3.0 eV higher has a mean Kane energy of 1 eV.", "Direct absorption that is under 1 per μm, but can still matter in a thick piece, begins at the least direct gap of 5.26 eV.", "Some polarisation reaches 1 per μm at 6.36 eV, and each has done so by 6.88 eV. But they don't all reach it at once until 7.10 eV. By axis, it is first reached at 7.08 eV across c and 6.36 eV along c.", "Up to 12 eV, the mean ε₂, smoothed, has peaks of 0.54 at 7.2 eV, 0.93 at 8.4 eV, 0.55 at 8.8 eV and 4.4 at 10.4 eV."]}, "run_times": {"this_property": ["HSE06 single point with band energies (16 atoms, 24 k-points, bands at 4 k-points, spin-polarised): 68 s on 16 vCPUs (AMD EPYC).", "r²SCAN+U single point with independent-particle optics, 2 runs (16 atoms, 200 k-points, spin-polarised): 45 s (1 k-point for the optics, 49 empty bands) and 23 min (71 empty bands) on 16 vCPUs (AMD EPYC).", "Together these used 6.5 vCPU-hours."]}}